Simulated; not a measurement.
{"step": "CH2CHCHC* → CHCHCHC* + H*", "face": "C54-TiSi₂(131)", "about": "Part of a network of reactions for the thermal atomic layer deposition of TiSi2 on itself. The slab was cut from the crystal at rev-vdW-DF2's lattice (a = 4.805, b = 8.267, c = 8.541 Å), and is 7.5 Å thick, with its lowest 50% of atoms held and Si and Ti outermost. In rev-vdW-DF2 its surface energy is 10% above that of the lowest face that was tried, (111), at chemical potentials midway between those of the film's equilibria with its two neighbouring solids. In rev-vdW-DF2's tests of this slab with Cl, CO and an adatom, a finer k-mesh than the energies' moved an energy of adsorption by up to 0.01 eV (0.8%), a wider cell (where the site was the same) by 0.008 eV (0.5%), and more held layers by 0.01 eV (0.7%), where the percentages are of those energies' mean size. By rev-vdW-DF2's static energies this ending would take up more Si even at the film's Si-poor limit, so a lone fragment here binds to a face that would probably be partly covered. The film is taken to be this form of the crystal, though it may grow in another, or be amorphous.", "method": "Plane-wave PAW DFT in our DFT code. rev-vdW-DF2 made the structures and vibrations, from starts that learned potentials proposed, and r²SCAN+rVV10, optB88-vdW and RPBE are single points on those structures. optB88-vdW is close kin to rev-vdW-DF2, so their agreement shows little, and RPBE has no dispersion, so it binds large fragments too weakly. A star marks what is adsorbed. Each fragment is alone in its cell on a clean face, where a film that grows is crowded and rough. Energies are electronic, with no zero-point energy unless they say so. The slab is Ti24Si48, with its lowest 36 atoms held, in a cell of 1.11 nm² by 25 Å, with a dipole correction. Its k-mesh is 2×2 shifted for structures and 3×3 shifted for energies, which are extrapolated from a Gaussian smearing of 0.2 eV. Each energy had a search for lower electronic states. rev-vdW-DF2's also tested for a magnet, and the other methods have spin only where it found one. Wavenumbers are with the slab held still, so by the reduced mass the stretch of a bond to one of its atoms is too low, by up to about half where that atom is much the lighter. Reactants and products are each at their lowest found, and apart, from runs that aren't among those timed here. Atoms count as bonded within 1.22 times the sum of their covalent radii plus 0.1 Å, and hollows of different stacking aren't told apart.", "search": "The learned potential PET-MAD began 18 scans and 40 guesses with the bonds half made, and refined the lowest, which it also tried at 24 other places. Another learned potential climbed from 32 copies of the lowest tops. A second search began from a low pose of CH2CHCHC* that DFT had relaxed, and DFT also tried pulling that apart. DFT tried 4 of the lowest paths, and a lower one may exist. Moves between sites and conformers are taken to be faster than the step. One calculator jumped between all these structures, which is the likely cause of any warning on its trajectory's energy.", "known_errors": ["Against 15 barriers of small molecules on Ru, Rh, Ir and NiAl, derived from measurements (three are those of functionals that match molecular beams, one of them RPBE), the mean absolute error was 0.41 eV (46% of the mean size) in rev-vdW-DF2, 0.50 (55%) in r²SCAN+rVV10, 0.35 (39%) in optB88-vdW and 0.16 (18%) in RPBE. On average rev-vdW-DF2 put the 7 from the gas 0.56 eV (77%) too low, the 5 splittings on the surface 0.29 eV (31%) too low and the 3 recombinations 0.28 eV (22%) too high. In rev-vdW-DF2, 29 differences between them of over 0.2 eV (0.87 on average) were 58% off, and 86% had the right sign. So rev-vdW-DF2 missed our pass mark (0.2 eV and 25%, with differences under 50% off and 85% right in sign). RPBE met it. Trends between faces are barely tested. No measured case had a halogen, a precursor or a large ligand, or was on Mo or a silicide.", "A random 162 steps were searched again on PET-MAD alone, about three times as hard and from another seed. In rev-vdW-DF2 its top was over 0.1 eV lower (about 14% of a typical barrier) in 24, and that much higher in 11. Only 10 of the lower ones were converged saddles that lead to the products, and those were at most 0.5 eV lower.", "As a test of the program alone, VASP made r²SCAN+rVV10 single points on the same structures for 1099 steps of smaller fragments without spin. Its barriers differed from our DFT code's by a mean 0.004 eV (0.6% of their mean size), and by at most 0.03."], "outcome": "The top is a saddle that was converged on DFT's forces, with a negative curvature along its mode. DFT relaxations from its two sides gave the structures before and after it. Those could stop at 0.05 eV/Å, so either may be a shelf and no true minimum.", "top_above_the_reactants_eV": {"rev-vdW-DF2": 1.11, "r²SCAN+rVV10": 1.11, "optB88-vdW": 1.21, "RPBE": 1.24, "range": "0.13 eV, 11% of their mean size (0.10 eV without RPBE)"}, "reaction_energy_eV": {"rev-vdW-DF2": -0.03, "r²SCAN+rVV10": -0.06, "optB88-vdW": 0.04, "RPBE": 0.16, "range": "0.22 eV, of values near zero (0.10 eV without RPBE)", "signs": "differ"}, "rates": {"about": "By transition-state theory, at kT/h over the highest in free energy of the top and the two sides, with no tunnelling, diffusion or count of equivalent paths. Where two fragments meet, a constant is per site, and is to be multiplied by both coverages. The adsorbate's atoms vibrate harmonically on a rigid slab, with imaginary modes and those under 50 cm⁻¹ raised to that, which understates the entropy of what is loosely bound.", "°C": [200, 300, 400], "forward": {"rev-vdW-DF2_zero_point_change_to_the_top_eV": -0.14, "rev-vdW-DF2_prefactor_over_the_top_at_300_°C_per_s": "5.2e+12", "log10_rate_constant_per_s": {"rev-vdW-DF2": [2.4, 4.2, 5.5], "r²SCAN+rVV10": [2.4, 4.2, 5.5], "optB88-vdW": [1.3, 3.3, 4.8], "RPBE": [1.0, 3.1, 4.5], "range": [1.4, 1.1, 1.0], "range_without_RPBE": [1.1, 0.9, 0.7]}}, "backward": {"rev-vdW-DF2_zero_point_change_to_the_top_eV": -0.02, "rev-vdW-DF2_prefactor_over_the_top_at_300_°C_per_s": "1.2e+13", "log10_rate_constant_per_s": {"rev-vdW-DF2": [1.0, 3.2, 4.7], "r²SCAN+rVV10": [0.7, 2.9, 4.5], "optB88-vdW": [0.8, 3.0, 4.5], "RPBE": [1.8, 3.8, 5.2], "range": [1.1, 0.9, 0.7], "range_without_RPBE": [0.3, 0.3, 0.2]}}}, "in_rev-vdW-DF2": {"apart": {"CH2CHCHC*": "C to 2 Si and 1 Ti; C to 1 Ti (×3)", "CHCHCHC*": "C to 2 Si and 2 Ti; C to 1 Ti (×2); C to 1 Si and 2 Ti", "H*": "H to 2 Ti"}, "along_the_path": {"before": {"eV_against_the_top_on_the_structures_mesh": -0.56, "parting_C6–H8_Å": 1.13, "bonded": "C to 2 Si and 2 Ti; C to 1 Ti (×2); C to 1 Si and 1 Ti; H to 1 Ti"}, "top": {"eV_against_the_top_on_the_structures_mesh": 0.0, "parting_C6–H8_Å": 1.6, "bonded": "C to 2 Si and 2 Ti; C to 1 Ti (×2); C to 1 Si and 1 Ti; H to 1 Ti"}, "after": {"eV_against_the_top_on_the_structures_mesh": -0.95, "parting_C6–H8_Å": 2.74, "bonded": "C to 2 Si and 2 Ti; C to 1 Ti (×2); C to 1 Si and 2 Ti; H to 1 Si and 1 Ti"}}, "at_the_top": {"bonds_to_the_slab_Å": {"C1–Si(s)": [1.84, 1.91], "C1–Ti(s)": [2.31, 2.48], "C2–Ti(s)": [2.31], "C4–Ti(s)": [2.62], "C6–Si(s)": [1.94], "C6–Ti(s)": [2.37], "H8–Ti(s)": [1.82]}, "own_bonds_Å": {"C1–C2": 1.45, "C2–H3": 1.09, "C2–C4": 1.4, "C4–H5": 1.09, "C4–C6": 1.47, "C6–H7": 1.1}, "bader_charge_e": -2.8, "bader_charges_e": {"C1": -1.7, "C2": -0.14, "H3": 0.05, "C4": -0.11, "H5": 0.04, "C6": -0.81, "H7": 0.05, "H8": -0.16}, "work_function_eV": {"clean": 4.38, "with_it": 4.08}, "d_band_centre_of_the_bonded_atoms_when_clean_eV": 1.14, "largest_move_of_a_slab_atom_Å": 0.41, "wavenumbers_cm-1": "1147i 153 195 298 326 395 477 489 634 689 754 790 863 957 1032 1084 1130 1162 1323 1419 1516 2979 3033 3051", "structure_Å": "C1 0.00 0.00 0.54; C2 -0.80 -0.03 1.76; H3 -1.08 0.87 2.31; C4 -1.23 -1.29 2.17; H5 -1.79 -1.40 3.11; C6 -0.77 -2.49 1.46; H7 -0.48 -3.31 2.14; H8 -1.99 -3.45 1.06; Si(s) -0.21 1.13 -0.90; Ti(s) 2.22 -0.04 -0.56; Ti(s) -2.21 -0.33 -0.05; Si(s) 0.44 -1.81 0.11; Ti(s) -1.38 -3.37 -0.66"}}, "run_times": ["a search for a fragment's poses with the learned potential PET-MAD (80 atoms): 459 s on 16 vCPUs (AMD EPYC).", "a search for a step's saddles with the learned potential PET-MAD, 2 runs (80 atoms): 691 to 793 s each on 16 vCPUs (AMD EPYC, Intel Xeon).", "rev-vdW-DF2 search for a saddle and its ends in our DFT code, with the learned potential PET-MAD choosing the steps, 4 runs (80 atoms): 406 to 3,084 s each on 16 vCPUs (AMD EPYC, Intel Xeon).", "rev-vdW-DF2 relaxation of a slab in our DFT code (72 atoms): 31 s on 16 vCPUs (AMD EPYC).", "rev-vdW-DF2 single point on a slab in our DFT code, with a search for lower electronic states, 3 runs (72 to 80 atoms): 14 to 344 s each on 16 vCPUs (AMD EPYC).", "r²SCAN+rVV10 single point on a slab in our DFT code, with a search for lower electronic states, 2 runs (72 to 80 atoms): 104 to 128 s each on 16 vCPUs (AMD EPYC, Intel Xeon).", "optB88-vdW single point on a slab in our DFT code, with a search for lower electronic states, 2 runs (72 to 80 atoms): 31 to 71 s each on 16 vCPUs (AMD EPYC, Intel Xeon).", "RPBE single point on a slab in our DFT code, with a search for lower electronic states, 2 runs (72 to 80 atoms): 40 to 52 s each on 16 vCPUs (Intel Xeon).", "searches for saddles and their ends with a learned potential, and not DFT (80 atoms): 26 s on one shared H100.", "rev-vdW-DF2 force constants of an adsorbate by finite differences in our DFT code, 2 runs (80 atoms): 389 to 809 s each on 16 vCPUs (AMD EPYC, Intel Xeon)."]}